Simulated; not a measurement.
{"series": "Fluorite oxides with 1 Ce on cation sites, in a cell of 32 formula units, stress-free", "what_changes": "the host", "about": "These values are gathered from the members' own records, and the series may have further members that aren't given here. A pair of members is compared in the methods that have both. The methods disagree on it if two put it in opposite orders, each by more than any stated margin, and it's otherwise too close to tell if one is within that margin. Signs are counted likewise. A percentage is null where the mean size is within the margin. Agreement between methods doesn't show that they're right.", "quantities": [{"quantity": "the monoclinic (P2₁/c) phase's energy over the polar phase's, in meV per formula unit", "methods_and_checks": ["DFT, from structures that the learned potential PET-MAD proposed. Each semilocal functional has its own relaxations, and any other method is a single point on those of r²SCAN+rVV10. The nearest checks against measurements follow, for r²SCAN+rVV10. The tetragonal phase's energy over the monoclinic's at 0 K, against the heats of that change in hot HfO2 and ZrO2: 28% too high on 2 values (mark 30%); the change is 98% off. This missed our marks. Whether the dopants with which one lab found a high remanent polarisation (Y, La, Sr, Ba, Nd, Sm and Er) favour polar over monoclinic HfO2, at 6.25%, more than those with a low one (Al, Ga, In, Mg, Co and Ni): 42 of 42 pairs go the right way. This met our marks. The order within either group wasn't tested. Which way HfO2's phases move with more Y, Sr, Ba, Mg or Ce, against experiment: 5 of 6 go the right way. This met our marks. The wrong one is Mg's."], "members": [{"member": "Hf0.5Zr0.5O2", "r²SCAN+rVV10": -31.6, "r²SCAN": -48.5, "PBEsol": -49.4, "LDA": -36.7, "HSE06": -58.9}, {"member": "HfO2", "r²SCAN+rVV10": -36.3, "r²SCAN": -53.9, "PBEsol": -53.3, "LDA": -41.5, "HSE06": -62.7}, {"member": "ZrO2", "r²SCAN+rVV10": -27.6, "r²SCAN": -43.8, "PBEsol": -46.3, "LDA": -32.6, "HSE06": -55.7}, {"member": "Hf0.25Zr0.75O2", "r²SCAN+rVV10": -29.8, "r²SCAN": -46.3, "PBEsol": -48.1, "LDA": -34.9, "HSE06": -57.4}], "agreement": {"margin": 2.0, "all methods": {"on_each_member's_sign": {"agree": 4, "disagree": 0}, "on_each_pair's_order": {"agree": 4, "disagree": 0, "too_close_to_tell": 2}}, "r²SCAN against r²SCAN+rVV10": {"on_each_member's_sign": {"agree": 4, "disagree": 0}, "on_each_pair's_order": {"agree": 5, "disagree": 0, "too_close_to_tell": 1}, "mean_difference": -16.8, "mean_absolute_difference_as_percent_of_the_mean_size": 53.6, "mean_absolute_difference_in_changes_between_members_as_percent_of_their_mean_size": 16.5}, "PBEsol against r²SCAN+rVV10": {"on_each_member's_sign": {"agree": 4, "disagree": 0}, "on_each_pair's_order": {"agree": 4, "disagree": 0, "too_close_to_tell": 2}, "mean_difference": -17.9, "mean_absolute_difference_as_percent_of_the_mean_size": 57.3, "mean_absolute_difference_in_changes_between_members_as_percent_of_their_mean_size": 20.1}, "LDA against r²SCAN+rVV10": {"on_each_member's_sign": {"agree": 4, "disagree": 0}, "on_each_pair's_order": {"agree": 5, "disagree": 0, "too_close_to_tell": 1}, "mean_difference": -5.1, "mean_absolute_difference_as_percent_of_the_mean_size": 16.3, "mean_absolute_difference_in_changes_between_members_as_percent_of_their_mean_size": 2.2}, "HSE06 against r²SCAN+rVV10": {"on_each_member's_sign": {"agree": 4, "disagree": 0}, "on_each_pair's_order": {"agree": 4, "disagree": 0, "too_close_to_tell": 2}, "mean_difference": -27.4, "mean_absolute_difference_as_percent_of_the_mean_size": 87.3, "mean_absolute_difference_in_changes_between_members_as_percent_of_their_mean_size": 19.4}}}, {"quantity": "the tetragonal (P4₂/nmc) phase's energy over the polar phase's, in meV per formula unit", "methods_and_checks": ["DFT, from structures that the learned potential PET-MAD proposed. Each semilocal functional has its own relaxations, and any other method is a single point on those of r²SCAN+rVV10. The nearest checks against measurements follow, for r²SCAN+rVV10. The tetragonal phase's energy over the monoclinic's at 0 K, against the heats of that change in hot HfO2 and ZrO2: 28% too high on 2 values (mark 30%); the change is 98% off. This missed our marks. Whether the dopants with which one lab found a high remanent polarisation (Y, La, Sr, Ba, Nd, Sm and Er) favour polar over monoclinic HfO2, at 6.25%, more than those with a low one (Al, Ga, In, Mg, Co and Ni): 42 of 42 pairs go the right way. This met our marks. The order within either group wasn't tested. Which way HfO2's phases move with more Y, Sr, Ba, Mg or Ce, against experiment: 5 of 6 go the right way. This met our marks. The wrong one is Mg's."], "members": [{"member": "Hf0.5Zr0.5O2", "r²SCAN+rVV10": 46.4, "r²SCAN": 49.5, "PBEsol": 42.6, "LDA": 30.0, "HSE06": 47.6}, {"member": "HfO2", "r²SCAN+rVV10": 73.8, "r²SCAN": 75.7, "PBEsol": 67.3, "LDA": 59.2, "HSE06": 70.2}, {"member": "ZrO2", "r²SCAN+rVV10": 21.2, "r²SCAN": 25.3, "PBEsol": 19.7, "LDA": 2.8, "HSE06": 26.7}, {"member": "Hf0.25Zr0.75O2", "r²SCAN+rVV10": 32.6, "r²SCAN": 36.3, "PBEsol": 30.1, "LDA": 15.2, "HSE06": 36.2}], "agreement": {"margin": 2.0, "all methods": {"on_each_member's_sign": {"agree": 4, "disagree": 0}, "on_each_pair's_order": {"agree": 6, "disagree": 0}}, "r²SCAN against r²SCAN+rVV10": {"on_each_member's_sign": {"agree": 4, "disagree": 0}, "on_each_pair's_order": {"agree": 6, "disagree": 0}, "mean_difference": 3.2, "mean_absolute_difference_as_percent_of_the_mean_size": 7.4, "mean_absolute_difference_in_changes_between_members_as_percent_of_their_mean_size": 4.2}, "PBEsol against r²SCAN+rVV10": {"on_each_member's_sign": {"agree": 4, "disagree": 0}, "on_each_pair's_order": {"agree": 6, "disagree": 0}, "mean_difference": -3.57, "mean_absolute_difference_as_percent_of_the_mean_size": 8.2, "mean_absolute_difference_in_changes_between_members_as_percent_of_their_mean_size": 9.5}, "LDA against r²SCAN+rVV10": {"on_each_member's_sign": {"agree": 4, "disagree": 0}, "on_each_pair's_order": {"agree": 6, "disagree": 0}, "mean_difference": -16.7, "mean_absolute_difference_as_percent_of_the_mean_size": 38.4, "mean_absolute_difference_in_changes_between_members_as_percent_of_their_mean_size": 7.2}, "HSE06 against r²SCAN+rVV10": {"on_each_member's_sign": {"agree": 4, "disagree": 0}, "on_each_pair's_order": {"agree": 6, "disagree": 0}, "mean_difference": 1.68, "mean_absolute_difference_as_percent_of_the_mean_size": 8.0, "mean_absolute_difference_in_changes_between_members_as_percent_of_their_mean_size": 17.3}}}, {"quantity": "the polar phase's gap, in eV", "methods_and_checks": ["DFT, from structures that the learned potential PET-MAD proposed. Each semilocal functional has its own relaxations, and any other method is a single point on those of r²SCAN+rVV10. The gap counts a defect's level. The nearest checks against measurements follow. The HSE06 gap, against a film of Hf0.5Zr0.5O2: 6% too high on 1 value (mark 10%). This met our marks."], "members": [{"member": "Hf0.5Zr0.5O2", "r²SCAN+rVV10": 2.42, "r²SCAN": 2.37, "PBEsol": 2.13, "LDA": 2.19, "HSE06": 4.05}, {"member": "HfO2", "r²SCAN+rVV10": 2.43, "r²SCAN": 2.38, "PBEsol": 2.13, "LDA": 2.2, "HSE06": 4.07}, {"member": "ZrO2", "r²SCAN+rVV10": 2.41, "r²SCAN": 2.36, "PBEsol": 2.13, "LDA": 2.19, "HSE06": 4.03}, {"member": "Hf0.25Zr0.75O2", "r²SCAN+rVV10": 2.41, "r²SCAN": 2.37, "PBEsol": 2.13, "LDA": 2.19, "HSE06": 4.04}], "agreement": {"margin": 0.03, "all methods": {"on_each_member's_sign": {"agree": 4, "disagree": 0}, "on_each_pair's_order": {"agree": 0, "disagree": 0, "too_close_to_tell": 6}}, "r²SCAN against r²SCAN+rVV10": {"on_each_member's_sign": {"agree": 4, "disagree": 0}, "on_each_pair's_order": {"agree": 0, "disagree": 0, "too_close_to_tell": 6}, "mean_difference": -0.0475, "mean_absolute_difference_as_percent_of_the_mean_size": 2.0, "mean_absolute_difference_in_changes_between_members_as_percent_of_their_mean_size": null}, "PBEsol against r²SCAN+rVV10": {"on_each_member's_sign": {"agree": 4, "disagree": 0}, "on_each_pair's_order": {"agree": 0, "disagree": 0, "too_close_to_tell": 6}, "mean_difference": -0.288, "mean_absolute_difference_as_percent_of_the_mean_size": 11.9, "mean_absolute_difference_in_changes_between_members_as_percent_of_their_mean_size": null}, "LDA against r²SCAN+rVV10": {"on_each_member's_sign": {"agree": 4, "disagree": 0}, "on_each_pair's_order": {"agree": 0, "disagree": 0, "too_close_to_tell": 6}, "mean_difference": -0.225, "mean_absolute_difference_as_percent_of_the_mean_size": 9.3, "mean_absolute_difference_in_changes_between_members_as_percent_of_their_mean_size": null}, "HSE06 against r²SCAN+rVV10": {"on_each_member's_sign": {"agree": 4, "disagree": 0}, "on_each_pair's_order": {"agree": 0, "disagree": 0, "too_close_to_tell": 6}, "mean_difference": 1.63, "mean_absolute_difference_as_percent_of_the_mean_size": 67.4, "mean_absolute_difference_in_changes_between_members_as_percent_of_their_mean_size": null}}}, {"quantity": "the barrier to uniform reversal by the tetragonal structure, in meV per formula unit", "methods_and_checks": ["DFT, from structures that the learned potential PET-MAD proposed. Each semilocal functional has its own relaxations, and any other method is a single point on those of r²SCAN+rVV10. A barrier is its top over the starting state, so it leaves out the larger climb from any lower structure on the way. Barriers have no measured values. The nearest checks against measurements follow, for r²SCAN+rVV10. The steepest slope of a uniform reversal's energy against its polarisation, on the route where it's least, against the coercive fields along c of (111) HfO2 films with Ce, Y or Zr: 7.7 times as large on 5 values (mark 50%). This missed our marks. Films switch by nuclei and moving walls."], "members": [{"member": "Hf0.5Zr0.5O2", "r²SCAN+rVV10": 55.3, "r²SCAN": 54.6, "PBEsol": 51.9, "LDA": 48.8, "HSE06": 53.0}, {"member": "HfO2", "r²SCAN+rVV10": 78.2, "r²SCAN": 77.6, "PBEsol": 72.0, "LDA": 70.2, "HSE06": 73.1}, {"member": "ZrO2", "r²SCAN+rVV10": 36.7, "r²SCAN": 35.7, "PBEsol": 35.6, "LDA": 32.4, "HSE06": 35.9}, {"member": "Hf0.25Zr0.75O2", "r²SCAN+rVV10": 44.9, "r²SCAN": 44.0, "PBEsol": 42.7, "LDA": 39.6, "HSE06": 43.4}], "agreement": {"margin": 2.0, "all methods": {"on_each_member's_sign": {"agree": 4, "disagree": 0}, "on_each_pair's_order": {"agree": 6, "disagree": 0}}, "r²SCAN against r²SCAN+rVV10": {"on_each_member's_sign": {"agree": 4, "disagree": 0}, "on_each_pair's_order": {"agree": 6, "disagree": 0}, "mean_difference": -0.8, "mean_absolute_difference_as_percent_of_the_mean_size": 1.5, "mean_absolute_difference_in_changes_between_members_as_percent_of_their_mean_size": 1.0}, "PBEsol against r²SCAN+rVV10": {"on_each_member's_sign": {"agree": 4, "disagree": 0}, "on_each_pair's_order": {"agree": 6, "disagree": 0}, "mean_difference": -3.22, "mean_absolute_difference_as_percent_of_the_mean_size": 6.0, "mean_absolute_difference_in_changes_between_members_as_percent_of_their_mean_size": 12.2}, "LDA against r²SCAN+rVV10": {"on_each_member's_sign": {"agree": 4, "disagree": 0}, "on_each_pair's_order": {"agree": 6, "disagree": 0}, "mean_difference": -6.03, "mean_absolute_difference_as_percent_of_the_mean_size": 11.2, "mean_absolute_difference_in_changes_between_members_as_percent_of_their_mean_size": 9.1}, "HSE06 against r²SCAN+rVV10": {"on_each_member's_sign": {"agree": 4, "disagree": 0}, "on_each_pair's_order": {"agree": 6, "disagree": 0}, "mean_difference": -2.43, "mean_absolute_difference_as_percent_of_the_mean_size": 4.5, "mean_absolute_difference_in_changes_between_members_as_percent_of_their_mean_size": 10.2}}}, {"quantity": "the barrier to uniform reversal across the cation planes, in meV per formula unit", "methods_and_checks": ["DFT, from structures that the learned potential PET-MAD proposed. Each semilocal functional has its own relaxations, and any other method is a single point on those of r²SCAN+rVV10. A barrier is its top over the starting state, so it leaves out the larger climb from any lower structure on the way. Barriers have no measured values. The nearest checks against measurements follow, for r²SCAN+rVV10. The steepest slope of a uniform reversal's energy against its polarisation, on the route where it's least, against the coercive fields along c of (111) HfO2 films with Ce, Y or Zr: 7.7 times as large on 5 values (mark 50%). This missed our marks. Films switch by nuclei and moving walls."], "members": [{"member": "Hf0.5Zr0.5O2", "r²SCAN+rVV10": 146.1, "r²SCAN": 159.5, "PBEsol": 150.6, "LDA": 146.8, "HSE06": 179.3}, {"member": "HfO2", "r²SCAN+rVV10": 165.9, "r²SCAN": 179.7, "PBEsol": 168.7, "LDA": 164.9, "HSE06": 197.6}, {"member": "ZrO2", "r²SCAN+rVV10": 128.7, "r²SCAN": 141.8, "PBEsol": 134.4, "LDA": 130.8, "HSE06": 162.9}, {"member": "Hf0.25Zr0.75O2", "r²SCAN+rVV10": 136.1, "r²SCAN": 149.3, "PBEsol": 141.3, "LDA": 137.6, "HSE06": 170.1}], "agreement": {"margin": 2.0, "all methods": {"on_each_member's_sign": {"agree": 4, "disagree": 0}, "on_each_pair's_order": {"agree": 6, "disagree": 0}}, "r²SCAN against r²SCAN+rVV10": {"on_each_member's_sign": {"agree": 4, "disagree": 0}, "on_each_pair's_order": {"agree": 6, "disagree": 0}, "mean_difference": 13.4, "mean_absolute_difference_as_percent_of_the_mean_size": 9.3, "mean_absolute_difference_in_changes_between_members_as_percent_of_their_mean_size": 1.9}, "PBEsol against r²SCAN+rVV10": {"on_each_member's_sign": {"agree": 4, "disagree": 0}, "on_each_pair's_order": {"agree": 6, "disagree": 0}, "mean_difference": 4.55, "mean_absolute_difference_as_percent_of_the_mean_size": 3.2, "mean_absolute_difference_in_changes_between_members_as_percent_of_their_mean_size": 7.7}, "LDA against r²SCAN+rVV10": {"on_each_member's_sign": {"agree": 4, "disagree": 0}, "on_each_pair's_order": {"agree": 6, "disagree": 0}, "mean_difference": 0.825, "mean_absolute_difference_as_percent_of_the_mean_size": 0.9, "mean_absolute_difference_in_changes_between_members_as_percent_of_their_mean_size": 8.3}, "HSE06 against r²SCAN+rVV10": {"on_each_member's_sign": {"agree": 4, "disagree": 0}, "on_each_pair's_order": {"agree": 6, "disagree": 0}, "mean_difference": 33.3, "mean_absolute_difference_as_percent_of_the_mean_size": 23.1, "mean_absolute_difference_in_changes_between_members_as_percent_of_their_mean_size": 6.8}}}, {"quantity": "the barrier on the lowest free path found, in meV per formula unit", "methods_and_checks": ["DFT, from structures that the learned potential PET-MAD proposed. Each semilocal functional has its own relaxations, and any other method is a single point on those of r²SCAN+rVV10. A barrier is its top over the starting state, so it leaves out the larger climb from any lower structure on the way. On a free path the rows of atoms needn't reverse in step, so its barrier depends on the cell's size. The main method is r²SCAN+rVV10. The other methods have only the saddle that is highest in the main one. Barriers have no measured values. The nearest checks against measurements follow, for r²SCAN+rVV10. The steepest slope of a uniform reversal's energy against its polarisation, on the route where it's least, against the coercive fields along c of (111) HfO2 films with Ce, Y or Zr: 7.7 times as large on 5 values (mark 50%). This missed our marks. Films switch by nuclei and moving walls."], "members": [{"member": "Hf0.5Zr0.5O2", "note": "Its rows are in step at its top.", "r²SCAN+rVV10": 54.1, "r²SCAN": 53.9, "PBEsol": 50.6, "LDA": 46.0, "HSE06": 51.9}, {"member": "HfO2", "r²SCAN+rVV10": 61.5, "r²SCAN": 65.5, "PBEsol": 60.2, "LDA": 60.4}, {"member": "ZrO2", "r²SCAN+rVV10": 36.0, "r²SCAN": 35.3, "PBEsol": 34.7, "LDA": 30.2, "HSE06": 34.9}, {"member": "Hf0.25Zr0.75O2", "note": "Its rows are in step at its top.", "r²SCAN+rVV10": 43.3, "r²SCAN": 42.9, "PBEsol": 41.0, "LDA": 35.9, "HSE06": 42.4}]}, {"quantity": "the polarisation that reverses by the tetragonal structure, in μC/cm²", "methods_and_checks": ["DFT, from structures that the learned potential PET-MAD proposed. Each semilocal functional has its own relaxations, and any other method is a single point on those of r²SCAN+rVV10. The nearest checks against measurements follow, for r²SCAN+rVV10. The polarisation by the tetragonal route, against spontaneous ones inferred from Y-doped HfO2 films: 12% off on 3 values (mark 20%). This met our marks. That polarisation, against √3 times the remanent one of (111) HfO2 films with Ce, Y or Zr: 2.1 times as large on 5 values (mark 20%); the changes are 46% off; 2 of 2 go the right way. This missed our marks. A remanent value counts only the part of a film that is polar and switches."], "members": [{"member": "Hf0.5Zr0.5O2", "r²SCAN+rVV10": 52.7, "r²SCAN": 50.7, "PBEsol": 53.1, "LDA": 55.2}, {"member": "HfO2", "r²SCAN+rVV10": 53.0, "r²SCAN": 50.9, "PBEsol": 53.1, "LDA": 55.5}, {"member": "ZrO2", "r²SCAN+rVV10": 52.4, "r²SCAN": 50.3, "PBEsol": 53.0, "LDA": 54.9}, {"member": "Hf0.25Zr0.75O2", "r²SCAN+rVV10": 52.6, "r²SCAN": 50.6, "PBEsol": 53.2, "LDA": 55.2}], "agreement": {"margin": 0.3, "all methods": {"on_each_member's_sign": {"agree": 4, "disagree": 0}, "on_each_pair's_order": {"agree": 0, "disagree": 0, "too_close_to_tell": 6}}, "r²SCAN against r²SCAN+rVV10": {"on_each_member's_sign": {"agree": 4, "disagree": 0}, "on_each_pair's_order": {"agree": 1, "disagree": 0, "too_close_to_tell": 5}, "mean_difference": -2.05, "mean_absolute_difference_as_percent_of_the_mean_size": 3.9, "mean_absolute_difference_in_changes_between_members_as_percent_of_their_mean_size": 21.1}, "PBEsol against r²SCAN+rVV10": {"on_each_member's_sign": {"agree": 4, "disagree": 0}, "on_each_pair's_order": {"agree": 0, "disagree": 0, "too_close_to_tell": 6}, "mean_difference": 0.425, "mean_absolute_difference_as_percent_of_the_mean_size": 0.8, "mean_absolute_difference_in_changes_between_members_as_percent_of_their_mean_size": 89.5}, "LDA against r²SCAN+rVV10": {"on_each_member's_sign": {"agree": 4, "disagree": 0}, "on_each_pair's_order": {"agree": 1, "disagree": 0, "too_close_to_tell": 5}, "mean_difference": 2.53, "mean_absolute_difference_as_percent_of_the_mean_size": 4.8, "mean_absolute_difference_in_changes_between_members_as_percent_of_their_mean_size": 15.8}}}, {"quantity": "the polarisation that reverses across the cation planes, in μC/cm²", "methods_and_checks": ["DFT, from structures that the learned potential PET-MAD proposed. Each semilocal functional has its own relaxations, and any other method is a single point on those of r²SCAN+rVV10. The nearest checks against measurements follow, for r²SCAN+rVV10. The polarisation by the tetragonal route, against spontaneous ones inferred from Y-doped HfO2 films: 12% off on 3 values (mark 20%). This met our marks. That polarisation, against √3 times the remanent one of (111) HfO2 films with Ce, Y or Zr: 2.1 times as large on 5 values (mark 20%); the changes are 46% off; 2 of 2 go the right way. This missed our marks. A remanent value counts only the part of a film that is polar and switches."], "members": [{"member": "Hf0.5Zr0.5O2", "r²SCAN+rVV10": 67.7, "r²SCAN": 69.2, "PBEsol": 67.7, "LDA": 67.6}, {"member": "HfO2", "r²SCAN+rVV10": 68.5, "r²SCAN": 69.9, "PBEsol": 68.4, "LDA": 68.1}, {"member": "ZrO2", "r²SCAN+rVV10": 67.2, "r²SCAN": 68.7, "PBEsol": 67.2, "LDA": 67.1}, {"member": "Hf0.25Zr0.75O2", "r²SCAN+rVV10": 67.3, "r²SCAN": 68.8, "PBEsol": 67.3, "LDA": 67.2}], "agreement": {"margin": 0.3, "all methods": {"on_each_member's_sign": {"agree": 4, "disagree": 0}, "on_each_pair's_order": {"agree": 5, "disagree": 0, "too_close_to_tell": 1}}, "r²SCAN against r²SCAN+rVV10": {"on_each_member's_sign": {"agree": 4, "disagree": 0}, "on_each_pair's_order": {"agree": 5, "disagree": 0, "too_close_to_tell": 1}, "mean_difference": 1.48, "mean_absolute_difference_as_percent_of_the_mean_size": 2.2, "mean_absolute_difference_in_changes_between_members_as_percent_of_their_mean_size": 7.0}, "PBEsol against r²SCAN+rVV10": {"on_each_member's_sign": {"agree": 4, "disagree": 0}, "on_each_pair's_order": {"agree": 5, "disagree": 0, "too_close_to_tell": 1}, "mean_difference": -0.025, "mean_absolute_difference_as_percent_of_the_mean_size": 0.0, "mean_absolute_difference_in_changes_between_members_as_percent_of_their_mean_size": 7.0}, "LDA against r²SCAN+rVV10": {"on_each_member's_sign": {"agree": 4, "disagree": 0}, "on_each_pair's_order": {"agree": 5, "disagree": 0, "too_close_to_tell": 1}, "mean_difference": -0.175, "mean_absolute_difference_as_percent_of_the_mean_size": 0.3, "mean_absolute_difference_in_changes_between_members_as_percent_of_their_mean_size": 20.9}}}]}